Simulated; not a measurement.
{"formula": "SrNiSb", "space_group": "P6_3/mmc", "property": "electric field gradients and quadrupole couplings", "method": {"name": "r²SCAN+rVV10", "program": "our DFT code", "known_error": "In our tests on 74 crystals, none a known magnet or with a U, 83 quadrupole couplings lay typically 10% from the measured ones, but small ones can be far off, and in four salts with nearly degenerate d orbitals Fe's Mössbauer splittings were mostly 1.6 to 3 times too large."}, "notes": ["The gradients are for atoms at rest. Vzz is the tensor's principal value of largest size. A coupling is the size of eQVzz/h, for the isotope's tabulated quadrupole moment Q (Stone, IAEA, INDC(NDS)-0833, 2021).", "Spin–orbit coupling is left out, which can move the gradients at and beside Sb. In our tests it moved some heavy elements' by next to nothing, and Bi's in Bi₂Se₃ by over half.", "The gradient at Ni is less sure than the known error says. In our repeats of gradients over 0.3 × 10²¹ V/m² that passed our other checks, our DFT code's and VASP's sizes differed by over a quarter at 17 of 48 sites of Ni and 12 of 44 of Ir, against 4% of all others.", "The gradients are those of the magnetic state, whose order, uneven filling of the orbitals or slight distortion can give a site a gradient or an asymmetry that the structure's symmetry forbids. Where it makes a site's atoms differ, the largest is given. An NQR line leaves out the hyperfine field of that order, which would split it."], "caution": "Some of these results are doubtful; see the notes after them.", "structure": {"cell": {"a": 4.322, "c": 9.255}, "sites": [["Sr", "2a", 0, 0, 0], ["Ni", "2c", "1/3", "2/3", 0.25], ["Sb", "2d", "1/3", "2/3", 0.75]], "relaxed_in": "r²SCAN+rVV10", "starting_structure": "a calculated one from the Alexandria database"}, "values": {"sites": {"Sr": {"Vzz_1e21_V_per_m2": -2.55, "asymmetry": 0.0, "isotope": "87Sr", "quadrupole_coupling_size_MHz": 18.8, "highest_NQR_line_MHz": 3.13}, "Ni": {"Vzz_1e21_V_per_m2": 0.71, "asymmetry": 0.0, "isotope": "61Ni", "quadrupole_coupling_size_MHz": 2.79, "highest_NQR_line_MHz": 1.39}, "Sb": {"Vzz_1e21_V_per_m2": -0.88, "asymmetry": 0.0, "Vzz_axis": "along c", "isotope": "121Sb", "quadrupole_coupling_size_MHz": 11.5, "highest_NQR_line_MHz": 3.45}}}, "ground_state": {"method": "r²SCAN+rVV10", "program": "our DFT code", "energy_above_hull_meV_per_atom": 71, "magnetic_order": "ferromagnetic", "kind_of_order_is_decided_in_this_method": false}, "notes_on_the_results": {"notes": ["By Löwdin's projections, Sb's p orbital along the axis of Vzz holds 1.37 electrons, and the two across it 1.27 each on average. These counts move charge from anions to cations, so they compare only between sites with like neighbours, and to about 0.03 electron. In our tests an imbalance of under 0.2 electron followed the gradient poorly.", "At Sr and Ni, a coarser mesh of k-points may change the gradient by up to a quarter, or by 0.04 × 10²¹ V/m² where it is small.", "The remaining notes are on the crystal's structure and ground state.", "The magnetic order is undecided, since a rougher run with opposed spins, which are slight within the atomic spheres, ended near or below parallel spins and wasn't followed up. DFT often gives a metal weak moments that the real one lacks, so this one's may not be real."]}, "run_times": {"this_property": ["Our DFT code, r²SCAN+rVV10 single point with electric field gradients, 2 runs (6 atoms, spin-polarised): 28 s (1,575 k-points) and 51 s (3,249 k-points) on 16 vCPUs (AMD EPYC).", "Our DFT code, r²SCAN+rVV10 single point (6 atoms, 864 k-points, spin-polarised): 64 s on 4 vCPUs (AMD EPYC).", "Together these used 25 vCPU-minutes."]}}